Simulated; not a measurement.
{"formula": "BiAl2SbO8", "space_group": "Cmmm", "property": "lattice thermal conductivity", "of": {"temperature_K": 300}, "method": {"name": "the phonons' Boltzmann equation with three-phonon, four-phonon and isotope scattering, and wave-like tunnelling between branches, on forces from r²SCAN", "program": "The DFT code, phono3py 4.13 and FourPhonon 1.3, with our own scripts for the force constants", "known_error": "In our test of r²SCAN near 300 K on 44 crystals that are bonded in three dimensions, it lay typically 13% above single crystals' measured values and 50% above polycrystals', and one in ten was off by a factor of 2."}, "notes": ["Bi and Sb are ordered here on sites with like surroundings, over which a real sample may mix them at random. The conductivity is the ordered model's. Scattering by disorder is left out, so the disordered alloy's may be several times lower, above all where it mixes unlike masses.", "The conductivity is a mean over directions, for the perfect lattice as it is at 0 K, whether or not that survives to this temperature.", "The force constants were fitted to the forces in 118 randomly displaced supercells, with Born charges found by perturbation theory with r²SCAN.", "The strongest bonds set the cubic forces' share, which says little of a loosely held atom.", "The carriers' medians are weighted by the heat that each mode carries, and that of the free path needn't be the product of the other two. These medians follow whichever modes still carry the heat, so more scattering can raise them.", "Branches are counted from the lowest at each wavevector.", "The phonons' mesh has 686 wavevectors, and a listed mode's share of the heat is that of all its equivalent wavevectors together. The modes nearest Γ also stand for the longer waves that the mesh misses, so their shares, and those of the lowest frequencies, depend on the mesh.", "Tunnelling between branches is in the conductivity, and is left out of the shares of the heat and of the medians.", "The grains' walls are taken to scatter every phonon. The values by axis within one grain include tunnelling.", "Wavevectors q are in the reciprocal axes of the conventional cell.", "The vibrations are calculated without spin–orbit coupling, which can shift them with such heavy atoms.", "The remaining notes are on the crystal's structure and ground state.", "The gap in r²SCAN is typically 20 to 30% too narrow, by our tests."], "structure": {"cell": {"a": 6.374, "b": 6.487, "c": 6.188}, "sites": [["Bi", "2a", 0, 0, 0], ["Al", "4l", 0, 0.5, 0.2579], ["Sb", "2d", 0, 0, 0.5], ["O", "4g", 0.321, 0, 0], ["O", "4h", 0.309, 0, 0.5], ["O", "8n", 0, 0.2065, 0.2625]], "relaxed_in": "r²SCAN", "starting_structure": "a calculated one from the Alexandria database"}, "values": {"conductivity_W_per_m_K": 25, "conductivity_by_axis_W_per_m_K": {"a": 27, "b": 20, "c": 27}, "isotopically_pure_conductivity_W_per_m_K": 25, "conductivity_in_100_nm_grains_W_per_m_K": 13, "conductivity_by_axis_within_one_100_nm_grain_W_per_m_K": {"a": 14, "b": 10, "c": 16}, "frequency_below_which_heat_is_carried_in_100_nm_grains_cm-1": {"50%": 132, "90%": 316}, "percent_of_heat_by_the_lowest_three_branches_in_100_nm_grains": 52, "lattice_thermal_diffusivity_mm2_per_s": 9.0, "isochoric_heat_capacity_MJ_per_m3_K": 2.75, "heat_carriers": {"median_free_path_nm": 78, "median_speed_km_per_s": 3.7, "median_lifetime_ps": 18, "percent_of_heat_capacity_that_carries_half_the_heat": 1.1}, "frequency_below_which_heat_is_carried_cm-1": {"50%": 88, "90%": 260}, "percent_of_heat_by_frequency_cm-1": {"0 to 50": 18, "50 to 100": 38, "100 to 150": 21, "150 to 200": 8, "200 to 250": 4, "250 to 300": 4, "300 to 350": 2, "over 350": 4}, "percent_of_heat_by_branch": {"1": 20, "2": 28, "3": 22, "4": 7, "5": 6, "6": 3, "7 to 36": 14}, "modes_that_carry_the_most_heat": [{"branch": 3, "at": "q = (1/7, 1/7, 0)", "equivalent_wavevectors": 4, "frequency_cm-1": 71, "speed_km_per_s": 7.5, "lifetime_ps": 57, "percent_of_heat": 3.8}, {"branch": 3, "at": "q = (1/7, 0, 0)", "equivalent_wavevectors": 2, "frequency_cm-1": 66, "speed_km_per_s": 8.4, "lifetime_ps": 54, "percent_of_heat": 2.7}, {"branch": 2, "at": "q = (0, 1/7, 0)", "equivalent_wavevectors": 2, "frequency_cm-1": 34, "speed_km_per_s": 4.5, "lifetime_ps": 190, "percent_of_heat": 2.7}, {"branch": 2, "at": "q = (0, 0, 1/7)", "equivalent_wavevectors": 2, "frequency_cm-1": 35, "speed_km_per_s": 4.4, "lifetime_ps": 190, "percent_of_heat": 2.6}, {"branch": 3, "at": "q = (0, 0, 1/7)", "equivalent_wavevectors": 2, "frequency_cm-1": 62, "speed_km_per_s": 8.0, "lifetime_ps": 57, "percent_of_heat": 2.6}, {"branch": 1, "at": "q = (0, 1/7, 0)", "equivalent_wavevectors": 2, "frequency_cm-1": 22, "speed_km_per_s": 3.0, "lifetime_ps": 380, "percent_of_heat": 2.4}, {"branch": 2, "at": "q = (1/7, 0, 1/7)", "equivalent_wavevectors": 4, "frequency_cm-1": 58, "speed_km_per_s": 5.2, "lifetime_ps": 70, "percent_of_heat": 2.3}, {"branch": 2, "at": "q = (1/7, 1/7, 1/7)", "equivalent_wavevectors": 8, "frequency_cm-1": 69, "speed_km_per_s": 5.6, "lifetime_ps": 33, "percent_of_heat": 2.2}], "heat_capacity_weighted_anharmonic_linewidth_percent_of_frequency": 1.1, "cubic_forces_at_classical_thermal_displacements_percent_of_harmonic": 12, "four_phonon_percent_of_heat_carrying_phonons_scattering": 3, "tunnelling_percent_of_conductivity": 1}, "ground_state": {"method": "r²SCAN", "program": "dft", "energy_above_hull_meV_per_atom": 69, "magnetic_order": "none"}, "notes_on_the_results": {"notes": ["The conductivity would be 3% higher without four-phonon scattering, and unchanged in the relaxation-time approximation.", "Our own correction for the longest sound waves, which phono3py's mesh samples poorly, gives 14% of the conductivity.", "By the fitted force constants, the lowest optical mode at Γ is 105 cm⁻¹, moving the atoms mostly along b, with 49% of its kinetic energy on Bi and 42% on Sb; and the lowest mode of the waves that double the cell, at the zone-boundary point q = (1, 0, 0), is 72 cm⁻¹, moving the atoms mostly along b, with 79% of its kinetic energy on Bi and 11% on O. A mode can be low because its atoms are heavy, so these shares needn't show which atom is held most loosely.", "A separate calculation of its harmonic spectrum, by frozen waves, found no imaginary mode at its own wavevectors."]}, "run_times": {"this_property": ["Drawing of randomly displaced supercells: 2 s on 4 vCPUs (AMD EPYC).", "r²SCAN single point, 98 runs: from 6 s (60 atoms, 12 k-points) to 25 s (60 atoms, 3×3×3 k-mesh) on 16 vCPUs, summing to 18 min.", "r²SCAN single point, 24 runs (36 atoms): from 15 s to 24 s (both of those: 18 k-points) on 4 vCPUs, summing to 8.1 min.", "r²SCAN DFPT permittivity and Born charges with their ground state (12 atoms, 192 k-points, further k-points of its own for the field's response): 31 s on 16 vCPUs (AMD EPYC).", "phono3py and FourPhonon, phonon Boltzmann transport with three-phonon scattering and randomly sampled four-phonon processes, after a fit of force constants to given forces (12 atoms, 686 three-phonon q-points): 3.5 min on 16 vCPUs (AMD EPYC).", "Together these used 6.4 vCPU-hours."]}}